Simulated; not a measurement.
{"formula": "Ba3MgSb2O9", "space_group": "P6_3/mmc", "property": "Seebeck coefficient against doping and temperature", "of": {"carriers": "holes"}, "method": {"name": "Boltzmann equation at a constant relaxation time, on r²SCAN's bands with spin–orbit coupling", "program": "The DFT code and BoltzTraP2 26.3.1", "known_error": "In our only tests with gaps over 1 eV in r²SCAN, on three oxides and TiCoSb, whose gaps reach 2.2 eV, it fell short of all 14 measured coefficients, typically by a third. Our checks add no k-points between the lines that a note describes, so a value can occasionally be off by several times what they show, above all where many bands cross near an edge, as in a supercell."}, "notes": ["Each mass is that of one parabolic band with as many holes and the same conductivity or Seebeck coefficient.", "The values without an axis are for grains of all orientations side by side.", "While one sign of carrier conducts, the coefficient depends on how the relaxation time changes with energy, and not on its length. The second set of values has scattering in proportion to the density of states, which in doped crystals missed measurements by more, nearly always falling short, and sometimes had the wrong sign.", "Doping only moves the Fermi level in the static crystal's bands, which is crude at 10²¹ per cm³. Phonon drag and polarons are left out, and whether the crystal can be so doped or so heated isn't calculated.", "The remaining notes are on the crystal's structure and ground state.", "The gap in r²SCAN is typically 20 to 30% too narrow, by our tests."], "caution": "Some of these results are doubtful; see the notes after them.", "structure": {"cell": {"a": 5.859, "c": 14.459}, "sites": [["Ba", "2b", 0, 0, 0.25], ["Ba", "4f", "1/3", "2/3", 0.0891], ["Mg", "2a", 0, 0, 0], ["Sb", "4f", "1/3", "2/3", 0.6512], ["O", "6h", 0.5185, 0.037, 0.25], ["O", "12k", 0.1692, 0.3384, 0.5837]], "relaxed_in": "r²SCAN", "starting_structure": "a measured one from the Crystallography Open Database"}, "values": {"net_doping_per_cm3": [1e+18, 1e+19, 1e+20, 1e+21], "seebeck_coefficient_microvolt_per_K": {"300 K": [604, 409, 234, 126], "600 K": [762, 564, 370, 194], "900 K": [829, 631, 434, 244]}, "seebeck_coefficient_with_scattering_by_density_of_states_microvolt_per_K": {"300 K": [505, 308, 123, -3], "600 K": [638, 440, 246, 80], "900 K": [718, 520, 323, 142]}, "seebeck_coefficient_by_axis_microvolt_per_K": {"a": {"300 K": [599, 403, 228, 123], "600 K": [759, 561, 367, 193], "900 K": [828, 630, 433, 244]}, "c": {"300 K": [622, 426, 251, null], "600 K": [null, null, null, null], "900 K": [null, null, null, null]}}, "conductivity_over_relaxation_time_1e18_per_ohm_m_s": {"300 K": [0.013, 0.12, 1.1, 7.5], "600 K": [0.007, 0.07, 0.69, 5.8], "900 K": [0.0053, 0.053, 0.52, 4.8]}, "conductivity_over_relaxation_time_by_axis_1e18_per_ohm_m_s": {"a": {"300 K": [0.014, 0.14, 1.3, 8.1], "600 K": [0.0078, 0.078, 0.76, 6.3], "900 K": [0.0057, 0.057, 0.57, 5.2]}, "c": {"300 K": [0.0089, 0.088, 0.83, null], "600 K": [null, null, null, null], "900 K": [null, null, null, null]}}, "fermi_level_below_the_valence_band_top_eV": {"300 K": [-0.11, -0.05, 0.02, 0.1], "600 K": [-0.32, -0.2, -0.08, 0.06], "900 K": [-0.55, -0.37, -0.19, 0.0]}, "conductivity_mass_in_electron_masses": {"300 K": [2.2, 2.3, 2.5, 3.8], "600 K": [4.0, 4.0, 4.1, 4.8], "900 K": [5.4, 5.4, 5.4, 5.9]}, "seebeck_mass_in_electron_masses": {"300 K": [2.4, 2.4, 2.8, 4.8], "600 K": [4.0, 4.0, 4.1, 4.6], "900 K": [4.5, 4.5, 4.5, 4.6]}, "highest_power_factor_over_relaxation_time_1e10_W_per_m_K2_s": {"300 K": 12, "600 K": 22, "900 K": 29}, "doping_at_that_power_factor_per_cm3": {"300 K": 1e+21, "600 K": 1e+21, "900 K": 1e+21}, "seebeck_coefficient_at_that_power_factor_microvolt_per_K": {"300 K": 126, "600 K": 194, "900 K": 244}, "gap_of_these_bands_eV": 3.81}, "ground_state": {"method": "r²SCAN", "program": "dft", "energy_above_hull_meV_per_atom": 0, "magnetic_order": "none"}, "notes_on_the_results": {"notes": ["The bands have a gap of 3.81 eV, against a gap of 3.80 eV without spin–orbit coupling.", "The sums count the calculated bands' states within 1.2 eV of the band edges, with BoltzTraP2's limit on the Fermi function's argument (fd._FD_XMAX) set to 60. For the second set, our script finds the mean squared velocity at each energy in bins of 0.005 meV, on up to eight randomly shifted k-meshes.", "BoltzTraP2 interpolated the bands from 91 k-points that symmetry leaves distinct, and misses further points near the edges by about 2 meV. The crystal's lattice planes lie up to 14.5 Å apart, so each k-point near a band edge was put on a line of 12 across the zone, at right angles to those planes. As a check, the sums were repeated with lines of half as many, and with a Fourier series that is smoother from one line to the next, each time with other random shifts. That changes the given tables of Seebeck coefficients and conductivities by 4% or less, with a coefficient's size taken as at least 86 μV/K and at most 500. Any that it changes by over 5%, or doesn't give, is null, as is an axis's coefficient wherever its conductivity is. So is any mass or power factor that rests on one, or itself changes by over 10%, or whose best doping isn't settled.", "The highest power factor is sought among the dopings of 10¹⁷ to 10²¹ per cm³ that give the coefficient the carriers' own sign, and leave the Fermi level within 0.5 eV of the gap. At 300, 600 and 900 K it is still rising at one of those limits."]}, "run_times": {"this_property": ["r²SCAN+SOC single point with band energies, 3 runs (30 atoms, 32 k-points): from 18 s (bands at 6 k-points) to 52 s (bands at 37 k-points) on 16 vCPUs (AMD EPYC), summing to 99 s.", "r²SCAN+SOC single point with band energies (30 atoms, 32 k-points, bands at 62 k-points): 2.3 min on 16 vCPUs (Intel Xeon).", "BoltzTraP2, band interpolation and Boltzmann transport, 3 runs (30 atoms, 27 bands): from 18 s to 24 s (both of those: 91 irreducible k-points) on 4 vCPUs (AMD EPYC), summing to 64 s.", "Together these used 68 vCPU-minutes."]}}